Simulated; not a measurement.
{"formula": "HfFe2P2", "space_group": "P-3m1", "property": "relaxed structure and formation energy", "method": {"name": "r²SCAN", "program": "dft", "known_error": "On magnetic metals in our tests, it missed measured formation enthalpies by 0.08 eV per atom and volumes by 2% on average. Its competing phases and elements may have used any of our builds. Put on one zero, their energies agreed within 0.13 meV per atom in nine of ten, but about one magnetic run in fifty ended in another state."}, "notes": ["A learned potential took the relaxation's first steps, and DFT finished it. No distortion of lower symmetry was looked for, except any that an order of spins or orbitals brings, so the crystal may be unstable against one.", "The values with spin–orbit coupling rest on a further run, with no atom moved and the spins started along c. All the others leave it out.", "The hull is built from a list of measured and predicted phases of these elements, in the same method. Most of those were relaxed by a learned potential and then loosely by DFT, which in a few left the potential's cell as it was.", "In our tests the cohesive energies of 22 transition metals missed by 0.4 eV per atom on average, and a compound carries its elements' errors in proportion.", "The states at the Fermi level are averaged over about 0.1 eV.", "The formation energy is relative to hcp Hf, ferromagnetic bcc Fe and black P (measured enthalpies usually start from red P or else from white P, which lies higher).", "r²SCAN puts the magnetic metals Cr, Fe and Co too low in energy beside many of their compounds, so one that has been made can seem unstable, most of all where that element is among its competing phases. In our tests, the formation energies of CoSb, Co₂P, Zr₂Co, HfCo₂, FeGe, FeSi and Cr₃Si lay about 0.1 to 0.2 eV per atom above measured ones, but those of Pt's alloys with Cr or Fe (CrPt₃, FePt, FePt₃ and Fe₃Pt) lay about as far below.", "r²SCAN can give a metal moments that are too large, or that the real one lacks, and can choose the wrong order."], "caution": "Some of these results are doubtful; see the notes after them.", "values": {"formation_energy_eV_per_atom": -0.729, "energy_above_hull_meV_per_atom": 58, "cohesive_energy_eV_per_atom": 5.22, "band_gap_eV": 0.0, "states_at_fermi_level_per_eV_per_atom": 0.56, "unenhanced_sommerfeld_coefficient_mJ_per_K2_per_mol_of_atoms": 1.33, "density_g_per_cm3": 8.09, "volume_Å3_per_atom": 14.46, "magnetic_order": "antiferromagnetic", "kind_of_order_is_decided_in_this_method": true, "net_moment_μB_per_formula_unit": 0.0, "formation_energy_with_spin_orbit_eV_per_atom": -0.727, "band_gap_with_spin_orbit_eV": 0.0, "states_at_fermi_level_with_spin_orbit_per_eV_per_atom": 0.57, "dimensions_of_bonding": 3, "is_polar": false, "nearest_neighbours_Å": {"Fe–P": 2.22, "Hf–P": 2.68}, "neighbours": {"Hf": "6 P at 2.68 Å, 6 Fe at 3.01 Å and 6 Hf at 3.75 Å [HfP₆ octahedron]", "Fe": "4 P (3 at 2.22 and 1 at 2.28 Å), 3 Fe at 2.79 Å and 3 Hf at 3.01 Å [FeP₄ tetrahedron, angles 103 to 115°]", "P": "4 Fe (3 at 2.22 and 1 at 2.28 Å) and 3 Hf at 2.68 Å"}, "lowest_mixture_of_other_formulas": [{"formula": "HfFe5P3", "space_group": "P2_1/m", "share_of_atoms": 0.6, "formation_energy_eV_per_atom": -0.572, "structure_is_by_analogy": true}, {"formula": "HfP", "space_group": "P6_3/mmc", "share_of_atoms": 0.267, "formation_energy_eV_per_atom": -1.437, "structure_is_from": "the Materials Project"}, {"formula": "FeP", "space_group": "Pnma", "share_of_atoms": 0.133, "formation_energy_eV_per_atom": -0.45, "structure_is_from": "the Materials Project"}], "energy_above_that_mixture_meV_per_atom": 58}, "structure": {"cell": {"a": 3.748, "c": 5.943}, "sites": [["Hf", "1a", 0, 0, 0], ["Fe", "2d", "1/3", "2/3", 0.3519], ["P", "2d", "1/3", "2/3", 0.7348]], "relaxed_in": "r²SCAN", "before_relaxation": {"source": "a calculated one from the Alexandria database", "space_group": "P-3m1", "cell": {"a": 3.668, "c": 5.997}, "sites": [["Hf", "1a", 0, 0, 0], ["Fe", "2d", "1/3", "2/3", 0.3542], ["P", "2d", "1/3", "2/3", 0.7254]]}}, "notes_on_the_results": {"notes": ["Through its 6 P, Hf shares edges with 6 Hf and 6 Fe, and corners with 12 Fe. Through its 4 P, Fe shares edges with 3 Hf and 3 Fe, and corners with 6 Hf and 6 Fe (Fe–P–Fe 115°).", "Another structure of this formula, one from OQMD in space group I4/mmm, lies 6 meV per atom above the crystal.", "In its magnetic order, a distortion strains the crystal by up to 0.5%, which is averaged out in the structure that is given."]}, "run_times": {"relaxation_and_ground_state": ["The learned potential PET-OMat, first guess at the structure, which DFT may not use (5 atoms): 9 s on 4 vCPUs (AMD EPYC).", "r²SCAN single point, 15 runs: from 6 s (5 atoms, 196 k-points, spin-polarised) to 24 s (10 atoms, 400 k-points, spin-polarised, light settings) on 4 vCPUs (AMD EPYC), summing to 3.9 min.", "r²SCAN single point, 12 runs (spin-polarised): from 13 s (10 atoms, 378 k-points, light settings) to 2.0 min (20 atoms, 576 k-points) on 16 vCPUs (AMD EPYC), summing to 7.4 min.", "r²SCAN relaxation, 7 runs (spin-polarised): from 12 s (5 atoms, 600 k-points, 5 steps) to 68 s (20 atoms, 144 k-points, 6 steps) on 16 vCPUs (AMD EPYC), summing to 3.4 min.", "r²SCAN relaxation (5 atoms, 700 k-points, 6 steps): 12 s on 4 vCPUs (AMD EPYC).", "r²SCAN single point with band energies (10 atoms, 1,152 k-points, bands at 433 k-points, spin-polarised): 61 s on 16 vCPUs (AMD EPYC).", "r²SCAN single point with density of states (10 atoms, 135 k-points, 1,080-point k-mesh for the density of states, spin-polarised): 22 s on 16 vCPUs (AMD EPYC).", "r²SCAN+SOC single point with density of states (10 atoms, 135 k-points, 1,080-point k-mesh for the density of states): 62 s on 16 vCPUs (AMD EPYC).", "Together these used 3.8 vCPU-hours."]}}